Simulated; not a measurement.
{"formula": "MoCr3N", "space_group": "Pm-3m", "property": "optical response and colour of a metal", "method": {"name": "r²SCAN", "program": "dft", "known_error": "In our tests on 21 metals, its reflectance near 633 nm missed the measured one by 4 percentage points in the median, but by 19 to 28 in copper, TiN and AuAl₂, and in an earlier test by 38 in VN."}, "notes": ["The spectrum is that of independent particles, without local fields or spin–orbit coupling. The free electrons' damping isn't calculated, but taken as 0.1 eV. The transitions between bands are smeared by 0.1 eV, and their lifetimes, which would smooth peaks and dips, are left out.", "A reflectance is a flat surface's at normal incidence, and the colour is that of its mirror reflection in daylight. They and ε are means over polarisations. The film is free-standing and has that mean ε, and the sunlight is AM1.5G. The sphere is far smaller than the wavelength, and a value for a range is a mean over photon energy. The dip is the lowest clear local minimum from 390 to 750 nm, and its place is only rough.", "These are the figures of the magnetic order that is given, and can change much with that order. The plasma energy and colour can be far off if the moments are false. Its magnetic order, with its orbitals, has less symmetry than the structure, and so adds to any difference between polarisations. Domains, or warmth, would average that part out.", "The lowest plasmon is taken as the first energy at which ε₁ rises through zero with an ε₂ under 2, or under 5 if that zero is sharp. The strongest peak of energy loss can lie far higher. Over 8 eV ε₁ often grazes zero, so the plasmon can be many eV wide, and another zero could have counted. Its energy hasn't been tested against measurement.", "The remaining notes are on the crystal's structure and ground state.", "r²SCAN can give a metal moments that are too large, or that the real one lacks, and can choose the wrong order."], "structure": {"cell": {"a": 3.872}, "sites": [["Mo", "1a", 0, 0, 0], ["Cr", "3c", 0, 0.5, 0.5], ["N", "1b", 0.5, 0.5, 0.5]], "relaxed_in": "r²SCAN", "starting_structure": "a calculated one from the Alexandria database"}, "values": {"unscreened_plasma_energy_of_free_electrons_eV": 2.47, "lowest_plasmon_eV": 10.11, "interband_onset_eV": null, "reflectance_percent": {"450 nm": 56, "550 nm": 58, "633 nm": 62, "650 nm": 62}, "permittivity_at_633_nm": {"ε1": -4.1, "ε2": 29}, "dip_in_reflectance": {"wavelength_nm": 490, "reflectance_percent": 55}, "interband_ε2": {"0.5 eV": 119, "0.75 eV": 67, "1 eV": 66, "1.25 eV": 53, "1.5 eV": 42, "2 eV": 28, "3 eV": 23, "5 eV": 11}, "plasmonic_quality_−ε1/ε2_at_633_nm": 0.14, "colour_CIELAB": {"L*": 81, "a*": 3, "b*": 2, "C*": 3}, "sunlight_absorbed_by_an_opaque_piece_percent": 36, "daylight_through_a_10_nm_film_percent": 17, "width_of_hyperbolic_range_eV": null, "absorption_of_a_small_sphere_in_water_um2_per_um3": {"400 to 700 nm": 11, "700 to 1350 nm": 3.2}, "mean_interband_ε2_from_800_to_2500_nm": 64}, "ground_state": {"method": "r²SCAN", "program": "dft", "energy_above_hull_meV_per_atom": 319, "magnetic_order": "antiferromagnetic"}, "notes_on_the_results": {"notes": ["The free electrons' plasma energy is 2.47 eV (2.5 at 45° from b, 2.5 at 35° from a and 2.4 at 55° from a). The mean ε₁ first rises through zero at 0.10 eV, but with an ε₂ of 458 that is too damped to count as a plasmon. The lowest zero that is sharp, or has little loss, is the plasmon at 10.11 eV.", "The mean ε₂ of the transitions between bands is already over 1 at 0.3 eV, the lowest energy that is looked at, so no onset is given. A clear window, in which it stays under 1 just above the plasmon, is looked for only where the plasmon lies under 5 eV.", "At 633 nm, depending on the polarisation, the reflectance runs from 59 to 63%, a contrast of 4 points.", "The absorption of a small sphere of it in water has no strong, clear peak between 0.5 and 5 eV, but rises to 46 μm² per μm³ by 5 eV. The sphere's plasmon needs ε₁ near −3.5 and a small ε₂.", "From 0.86 eV to 1.48 eV, ε₁ is negative for one polarisation and positive for another, and that is the widest of several such stretches. But to count as hyperbolic it has to be larger in size than ε₂ in both, and no such range is 0.05 eV wide. Within that stretch it comes nearest at 1.26 eV, where ε is −11 + 53i at 45° from b and 11 + 53i at 55° from a.", "The order of its spins splits polarisations that the structure makes alike, so its contrast between polarisations and any hyperbolic range may owe something to that order, and aren't given as values."]}, "run_times": {"this_property": ["r²SCAN single point with independent-particle optics (10 atoms, 9×9×9 k-mesh, 141 bands, k·p interpolation between the k-points, spin-polarised): 45 s on 16 vCPUs (AMD EPYC)."]}}